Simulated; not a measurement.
{"formula": "Ti3Al", "space_group": "Pm-3m", "property": "plasma frequency and Fermi velocity", "method": {"name": "r²SCAN", "program": "The DFT code and BoltzTraP2 26.3.1", "known_error": "In our tests on 28 metals, its plasma frequencies missed the measured ones by 13% in the median and were mostly too high, most of all in the magnets Fe and FeSn, at 1.7 and 2.6 times the measured."}, "notes": ["BoltzTraP2 interpolated the bands from 369 irreducible k-points. The sums over the Fermi surface are at 300 K, without spin–orbit coupling, averaged over magnetic domains. The plasma frequency is Drude's, unscreened. All electrons are taken to have one mean free path λ, which isn't calculated. Correlations that make electrons heavier are left out.", "These are the figures of the magnetic order that is given, and can change much with that order."], "caution": "The crystal's structure or ground state is in some doubt; see the notes after the results.", "structure": {"cell": {"a": 4.048}, "sites": [["Ti", "3c", 0, 0.5, 0.5], ["Al", "1a", 0, 0, 0]], "relaxed_in": "r²SCAN", "starting_structure": "a calculated one from the Alexandria database"}, "values": {"plasma_frequency_eV": 2.79, "resistivity_times_mean_free_path_1e-16_ohm_m2": 15.2}, "ground_state": {"method": "r²SCAN", "program": "dft", "energy_above_hull_meV_per_atom": 28, "magnetic_order": "antiferromagnetic"}, "notes_on_the_results": {"notes": ["The remaining notes are on the crystal's structure and ground state.", "The crystal lies 28 meV per atom above another structure of this formula, one from the Materials Project in space group P6_3/mmc.", "DFT often gives a metal weak moments that the real one lacks, so this one's may not be real.", "In its magnetic order, a distortion strains the crystal by up to 0.4%, which is averaged out in the structure that is given."]}, "run_times": {"this_property": ["r²SCAN single point with band energies, 5 runs (8 atoms, 1,728 k-points, spin-polarised): from 15 s (bands at 65 k-points) to 22 s (bands at 369 k-points) on 16 vCPUs, summing to 87 s.", "BoltzTraP2, band interpolation and Boltzmann transport, 3 runs (8 atoms, 14 bands): from 7 s (65 irreducible k-points) to 8 s (369 irreducible k-points) on 4 vCPUs (AMD EPYC), summing to 23 s.", "Together these used 25 vCPU-minutes."]}}